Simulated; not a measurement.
{"formula": "Ba3CaTa2O9", "space_group": "P-3m1", "property": "Seebeck coefficient against doping and temperature", "of": {"carriers": "electrons"}, "method": {"name": "Boltzmann equation at a constant relaxation time, on r²SCAN's bands with spin–orbit coupling", "program": "The DFT code and BoltzTraP2 26.3.1", "known_error": "In our only tests with gaps over 1 eV in r²SCAN, on three oxides and TiCoSb, whose gaps reach 2.2 eV, it fell short of all 14 measured coefficients, typically by a third."}, "notes": ["BoltzTraP2 interpolated the bands from 154 k-points that symmetry leaves distinct, and misses further points near the edges by about 2 meV.", "Each mass is that of one parabolic band with as many electrons and the same conductivity or Seebeck coefficient.", "The values without an axis are for grains of all orientations side by side.", "While one sign of carrier conducts, the coefficient depends on how the relaxation time changes with energy, and not on its length. The second set of values has scattering in proportion to the density of states, which in doped crystals missed measurements by more, nearly always falling short, and sometimes had the wrong sign.", "Doping only moves the Fermi level in the static crystal's bands, which is crude at 10²¹ per cm³. Phonon drag and polarons are left out, and whether the crystal can be so doped or so heated isn't calculated.", "The remaining notes are on the crystal's structure and ground state.", "In a wide-gap oxide of Ti, V, Nb, Ta, Mo or W, the gap in r²SCAN is typically 0 to 15% below the measured edge of absorption, by our tests."], "structure": {"cell": {"a": 5.908, "c": 7.298}, "sites": [["Ba", "1a", 0, 0, 0], ["Ba", "2d", "1/3", "2/3", 0.3324], ["Ca", "1b", 0, 0, 0.5], ["Ta", "2d", "1/3", "2/3", 0.8316], ["O", "3e", 0.5, 0, 0], ["O", "6i", 0.1772, 0.8228, 0.687]], "relaxed_in": "r²SCAN", "starting_structure": "a calculated one from the Materials Project"}, "values": {"net_doping_per_cm3": [1e+18, 1e+19, 1e+20, 1e+21], "seebeck_coefficient_microvolt_per_K": {"300 K": [-476, -284, -142, -79], "600 K": [-641, -445, -267, -130], "900 K": [-725, -528, -336, -163]}, "seebeck_coefficient_with_scattering_by_density_of_states_microvolt_per_K": {"300 K": [-394, -203, -52, -34], "600 K": [-510, -314, -139, -64], "900 K": [-596, -399, -214, -95]}, "seebeck_coefficient_by_axis_microvolt_per_K": {"a": {"300 K": [-474, -282, -140, -79], "600 K": [-639, -443, -266, -132], "900 K": [-726, -529, -337, -167]}, "c": {"300 K": [-480, -289, -149, -78], "600 K": [-645, -449, -270, -125], "900 K": [-722, -524, -331, -154]}}, "conductivity_over_relaxation_time_1e18_per_ohm_m_s": {"300 K": [0.033, 0.32, 2.9, 27], "600 K": [0.028, 0.28, 2.7, 26], "900 K": [0.026, 0.26, 2.6, 25]}, "conductivity_over_relaxation_time_by_axis_1e18_per_ohm_m_s": {"a": {"300 K": [0.036, 0.35, 3.1, 28], "600 K": [0.031, 0.31, 3.0, 28], "900 K": [0.028, 0.28, 2.8, 27]}, "c": {"300 K": [0.026, 0.25, 2.3, 23], "600 K": [0.023, 0.23, 2.3, 22], "900 K": [0.022, 0.22, 2.2, 20]}}, "fermi_level_above_the_conduction_band_bottom_eV": {"300 K": [-0.07, -0.01, 0.08, 0.23], "600 K": [-0.22, -0.1, 0.03, 0.21], "900 K": [-0.41, -0.23, -0.04, 0.18]}, "conductivity_mass_in_electron_masses": {"300 K": [0.86, 0.88, 0.99, 1.1], "600 K": [0.99, 1.0, 1.0, 1.1], "900 K": [1.1, 1.1, 1.1, 1.1]}, "seebeck_mass_in_electron_masses": {"300 K": [0.87, 0.9, 1.2, 2.7], "600 K": [1.6, 1.6, 1.8, 2.5], "900 K": [2.0, 2.0, 2.1, 2.3]}, "highest_power_factor_over_relaxation_time_1e10_W_per_m_K2_s": {"300 K": 16, "600 K": 44, "900 K": 66}, "doping_at_that_power_factor_per_cm3": {"300 K": 1e+21, "600 K": 1e+21, "900 K": 1e+21}, "seebeck_coefficient_at_that_power_factor_microvolt_per_K": {"300 K": -79, "600 K": -130, "900 K": -163}, "with_a_coefficient_of_at_least_100_microvolt_per_K": {"highest_power_factor_over_relaxation_time_1e10_W_per_m_K2_s": {"300 K": 14}, "doping_at_that_power_factor_per_cm3": {"300 K": 5e+20}, "seebeck_coefficient_at_that_power_factor_microvolt_per_K": {"300 K": -101}}, "gap_of_these_bands_eV": 3.78}, "ground_state": {"method": "r²SCAN", "program": "dft", "energy_above_hull_meV_per_atom": 0, "magnetic_order": "none"}, "notes_on_the_results": {"notes": ["The bands have a gap of 3.78 eV, against a gap of 3.86 eV without spin–orbit coupling.", "Within 0.3 eV of their bottom, the conduction bands have minima at Γ (one valley) and at Γ (one valley, 0.12 eV higher).", "The highest power factor is sought among the dopings of 10¹⁷ to 10²¹ per cm³ that give the coefficient the carriers' own sign, and leave the Fermi level within 0.5 eV of the gap. At 300, 600 and 900 K it is still rising at one of those limits. At 300 K its coefficient is under 100 μV/K in size, so the carriers' own conduction of heat would leave a poor thermoelectric."]}, "run_times": {"this_property": ["r²SCAN+SOC single point with band energies, 2 runs (15 atoms, 4×4×4 k-mesh): 15 s (bands at 31 k-points) and 44 s (bands at 163 k-points) on 16 vCPUs (AMD EPYC).", "BoltzTraP2, band interpolation and Boltzmann transport (15 atoms, 15 bands, 154 irreducible k-points): 5 s on 4 vCPUs (AMD EPYC).", "BoltzTraP2, band interpolation and search for valleys (15 atoms, 15 bands, 154 irreducible k-points): 2 s on 4 vCPUs (AMD EPYC).", "Together these used 16 vCPU-minutes."]}}